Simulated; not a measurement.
{"title": "Dissociative adsorption, on bare Mo(110): GeH₄ dissociates at its bond to H", "sort": "dissociative adsorption", "process": "Steps of this sort occur in chemical vapour and atomic layer deposition. These molecules and this surface are one of many combinations that were calculated for comparison, and need not be a working process.", "equation": "GeH₄ → GeH₃* + H*", "notation": "A star marks what is bound to the surface.", "surface": "bare Mo(110)", "molecules": ["GeH₄, germane"], "series": [{"series": "on several surfaces: GeH₄ dissociates at its bond to H", "what_changes": "the surface", "here": "bare Mo(110)"}, {"series": "on bare Mo(110): MH₄ dissociates at its bond to H", "what_changes": "the central atom M", "here": "Ge"}], "method": {"slab": "The slab was cut from the bulk crystal, with 4 atomic layers. The lowest 2 are held at the bulk's places. The cell has r²SCAN+rVV10's own lattice constants. For this record DFT relaxed all but the 32 held atoms of the slab's 64 (Mo₆₄), in a periodic cell of 10.89 by 10.89 Å at 109° (1.12 nm²) that is 25 Å high.", "dft": "Plane-wave PAW DFT in our DFT code, with a cutoff of 510 eV (around which the plane waves fade out), a 3×3 mesh of k-points centred on Γ, Gaussian smearing of 0.2 eV and a dipole correction. Each gas is one molecule in a box, at the same cutoff. Structures were converged on r²SCAN+rVV10's own forces, to 0.03 eV/Å unless a doubt says otherwise, by our optimiser, in which a learned potential only chooses the next point. Each energy is then a single point with a search for lower electronic states, magnetic ones included. The values in rev-vdW-DF2 and RPBE are such single points on r²SCAN+rVV10's structures, and not those methods' own minima or saddles. RPBE has no dispersion term, so can put a state that dispersion binds, as it does a large adsorbed molecule, far too high.", "search": "Paths were searched with the potential PET-MAD (PET-MAD-S 1.6, learned from r²SCAN without spin), with D3(BJ) added. From 6 choices of reacting atoms it relaxed 160 poses with the bonds half made, tried to climb from 20 of them to saddles, and drove the bonds from 20 other starts, and found 20 paths, repeats included. The choices were of these sorts: over one Mo atom; with the molecule's Ge brought to a Mo atom bonded to ten Mo, and its H to a Mo atom bonded to ten Mo; with only the ligand brought to a Mo atom bonded to ten Mo. A second learned potential made 73 further searches for saddles and relaxed 200 poses of the adsorbed gas. One of the lowest paths was then tried in DFT. A lower path, or another reaction altogether, may exist. Any barrier between the gas and the path's start wasn't searched for in DFT.", "zero_point_terms": "They are harmonic, from the vibrations of 6 atoms at and around the reacting bonds, with all the others held. Each is for r²SCAN+rVV10's own states, and needn't suit a method whose value is between others."}, "known_errors": ["This sort of step missed our check against measurements. Against 10 barriers from the gas to the dissociation of H₂, CH₄ and NH₃ on elemental metals, derived from experiments, r²SCAN+rVV10 was off by 0.34 eV on average (55% of their mean size), and too low in 9. Of 24 differences over 0.3 eV between those cases, r²SCAN+rVV10 had the right sign in 24, and was off by 0.26 eV (35%) on average. Most of the references are for a rigid face, where ours relaxes. That of H₂ on Ru is on the way in from the gas, where ours is a later saddle. No precursor was checked.", "In 97 random steps of this kind, searched with one potential, a second search with twice the tries found a path more than 0.1 eV lower, or one with no barrier, in 16, where barriers averaged 0.9 eV. Three slower ones hadn't ended, and neither search can find a mechanism that wasn't among its routes.", "On our structures, mostly of non-metals, VASP's single points repeated 133 of r²SCAN+rVV10's barriers to 0.008 eV on average (1% of their mean size), and 159 reaction energies to 0.012 eV (1%). A finer k-mesh moved such values by under 0.01 eV on average (under 1%), and by 0.17 eV at most.", "Energies are electronic ones, extrapolated to no smearing, with no zero-point, thermal or entropy terms and no spin–orbit coupling. They hold for this slab and coverage, and the slab's size wasn't varied for this case."], "doubts": ["Some of these results are doubtful; see the notes after them."], "reacting_bonds": {"site_and_mechanism": "with only the ligand brought to a Mo atom bonded to ten Mo", "bonds_to_break": ["Ge65–H66"], "pairs_that_the_search_drew_together": ["H66–Mo52"]}, "outcome": "No barrier was found along this path. DFT followed it downhill to the reacted state. It starts 0.15 eV below the reactants apart, with the gas's nearest atom 3.4 Å from one of the surface's.", "values": [{"quantity": "barrier from the path's start to its end", "definition": "No saddle was found, in r²SCAN+rVV10. The other methods didn't test that.", "eV": {"r²SCAN+rVV10": 0.0}}, {"quantity": "reaction energy, with further reactions", "definition": "The energy of the path's end less that of the reactants apart. It's negative where the step releases energy. The product is the minimum in which this path ends, and may not be the lowest. It isn't that of the equation as written, since other bonds have changed too (in the path's end, Mo50–H69, Mo51–Ge65, Mo51–H69, Mo52–Ge65, Mo55–H69, Mo58–H67, Mo59–H67, Mo63–Ge65 and 2 more formed, and Ge65–H67 and Ge65–H69 parted).", "eV": {"r²SCAN+rVV10": -4.53, "rev-vdW-DF2": -4.1, "RPBE": -3.34}, "agreement": "The slab's 2 methods with dispersion agree on the sign, and span 0.43 eV, or 9% of r²SCAN+rVV10's value. RPBE, without dispersion, has the same sign as r²SCAN+rVV10.", "zero_point_term_to_add_eV": {"r²SCAN+rVV10": -0.07}}], "states": {"about": "All of these are r²SCAN+rVV10's, unless a key names another method. An atom's number is its place in the cell, and a bonded neighbour is any atom within about 1.3 times the sum of the covalent radii, which at a saddle can be a mere contact. Energies count from the surface before the step, with any arriving gas far away. Stiff vibrations are the harmonic ones above 1300 cm⁻¹, of the atoms around the reacting bonds alone. Where a molecule has no bound empty level, its LUMO is a state of its box. A d band's centre is taken from 10 eV below the Fermi level to 5 eV above. The dipole is the whole cell's, and is positive where its positive end is on top.", "in_order": [{"state": "the surface before the step", "is": "a minimum", "bonded_neighbours_Å": {"Mo52": "10 Mo at 2.65 to 3.14"}, "bader_charges_e": {"Mo52": -0.07}, "work_function_eV": 4.74, "d_band_centres_from_the_fermi_level_eV": {"Mo52": -0.34}, "dipole_e_Å": 0.08}, {"state": "the arriving gas", "is": "a molecule of GeH₄", "lengths_Å": {"Ge65–H66": 1.52}, "stiff_vibrations_per_cm": [2165, 2174, 2175, 2175], "bonded_neighbours_Å": {"Ge65": "H67 1.52, H69 1.52, H68 1.52, H66 1.52", "H66": "Ge65 1.52"}, "bader_charges_e": {"Ge65": 1.32, "H66": -0.33}, "homo_lumo_gap_eV": {"r²SCAN+rVV10": 8.5}}, {"state": "the path's start", "is": "no minimum, but the point from which DFT's free relaxation began, as the potential's search placed it", "energy_eV": -0.15, "lengths_Å": {"Ge65–H66": 1.53, "H66–Mo52": 3.4}}, {"state": "the path's end", "is": "a minimum", "energy_eV": -4.53, "lengths_Å": {"Ge65–H66": 3.35, "H66–Mo52": 1.98}, "stiff_vibrations_per_cm": [2065], "bonded_neighbours_Å": {"Mo52": "H66 1.98, Ge65 2.50, 10 Mo at 2.68 to 3.27", "Ge65": "H68 1.53, Mo52 2.50, Mo63 2.50, Mo51 2.78, Mo64 2.94", "H66": "Mo49 1.95, Mo52 1.98, Mo53 2.02"}, "bader_charges_e": {"Mo52": 0.18, "Ge65": -0.13, "H66": -0.49, "sum over the atoms from the gas": -1.87}, "work_function_eV": 4.71, "dipole_e_Å": 0.07, "other_bonds_since_the_reactants": "Mo49–H66, Mo50–H69, Mo51–Ge65, Mo51–H69, Mo52–Ge65, Mo53–H66, Mo55–H69, Mo58–H67 and 4 more formed, and Ge65–H67 and Ge65–H69 parted"}]}, "structures": {"about": "Positions in Å of the reacting groups and the atoms that hold them, with the vacuum along +z. The slab is periodic in its plane, so two bonded atoms may be printed a cell apart. The minima and saddles are r²SCAN+rVV10's.", "the path's start": "Mo49 3.63 5.14 12.59; Mo50 6.35 -2.57 12.59; Mo51 5.45 0.00 12.59; Mo52 4.54 2.57 12.60; Mo53 6.35 5.13 12.59; Mo55 8.17 0.00 12.59; Mo58 0.91 -2.57 12.59; Mo59 0.00 0.00 12.59; Mo63 2.72 0.00 12.59; Mo64 1.81 2.57 12.59; Ge65 5.12 1.64 17.38; H66 5.12 1.97 15.89; H67 4.13 0.52 17.65; H68 4.73 2.87 18.18; H69 6.52 1.19 17.79", "the path's end": "Mo49 3.61 5.17 12.60; Mo50 6.36 -2.55 12.62; Mo51 5.41 0.02 12.70; Mo52 4.58 2.62 12.62; Mo53 6.38 5.12 12.59; Mo55 8.16 -0.01 12.62; Mo58 0.93 -2.59 12.59; Mo59 -0.04 0.01 12.60; Mo63 2.69 -0.06 12.62; Mo64 1.82 2.56 12.66; Ge65 3.69 1.24 14.51; H66 4.93 4.24 13.69; H67 1.28 -0.93 13.69; H68 3.60 1.30 16.04; H69 6.75 -0.92 13.75"}, "notes_on_the_results": {"doubts": ["By the path's end, Mo50–H69, Mo51–Ge65, Mo51–H69, Mo52–Ge65, Mo55–H69, Mo58–H67, Mo59–H67, Mo63–Ge65 and 2 more formed, and Ge65–H67 and Ge65–H69 parted too. The equation doesn't show that, and the energies include it."]}, "run_times": ["search for the step's paths with the learned potential PET-MAD and D3(BJ) (69 atoms): 459 s on 16 vCPUs (AMD EPYC).", "first guesses at the step's saddles with the learned potential PET-MAD and D3(BJ) (69 atoms): 120 s on 16 vCPUs (AMD EPYC).", "searches for saddles and their ends with a learned potential, and not DFT, 2 runs (69 atoms): 12 to 16 s each on one shared H100.", "relaxations with a learned potential, and not DFT, 2 runs (69 atoms): 18 to 39 s each on one shared H100.", "checks of the proposed structures with the learned potential PET-MAD and D3(BJ), 2 runs (69 atoms): 19 to 36 s each on 8 vCPUs (AMD EPYC, Intel Xeon).", "r²SCAN+rVV10 relaxation in our DFT code, with the learned potential PET-MAD choosing the steps, 4 runs (64 to 69 atoms): 136 to 3,877 s each on 16 vCPUs (AMD EPYC, Intel Xeon).", "r²SCAN+rVV10 single point in our DFT code, with a search for lower electronic states, 6 runs (64 to 69 atoms): 494 to 1,838 s each on 16 vCPUs (AMD EPYC, Intel Xeon, Intel Xeon 6975P-C).", "r²SCAN+rVV10 relaxation of a molecule in our DFT code, with the learned potential PET-MAD choosing the steps (5 atoms): 17 s on 8 vCPUs (AMD EPYC).", "r²SCAN+rVV10 single point of a molecule in our DFT code, with a search for lower electronic states (5 atoms): 27 s on 8 vCPUs (AMD EPYC).", "r²SCAN+rVV10 search for saddles and their ends in our DFT code, with the learned potential PET-MAD choosing the steps (69 atoms): 2,708 s on 16 vCPUs (Intel Xeon).", "search for the lowest product with the learned potential PET-MAD and D3(BJ) (69 atoms): 140 s on 16 vCPUs (Intel Xeon).", "rev-vdW-DF2 single point of a molecule in our DFT code, with a search for lower electronic states (5 atoms): 29 s on 8 vCPUs (AMD EPYC 9755).", "RPBE single point of a molecule in our DFT code, with a search for lower electronic states (5 atoms): 15 s on 8 vCPUs (AMD EPYC 9755).", "rev-vdW-DF2 single point in our DFT code, with a search for lower electronic states, 2 runs (64 to 69 atoms): 246 to 620 s each on 16 vCPUs (AMD EPYC, Intel Xeon).", "RPBE single point in our DFT code, with a search for lower electronic states, 2 runs (64 to 69 atoms): 235 to 960 s each on 16 vCPUs (AMD EPYC, Intel Xeon).", "r²SCAN+rVV10 force constants by finite differences in our DFT code, 2 runs (64 to 69 atoms): 239 to 1,426 s each on 16 vCPUs (Intel Xeon).", "r²SCAN+rVV10 force constants by finite differences in our DFT code (5 atoms): 134 s on 8 vCPUs (AMD EPYC 9755)."]}